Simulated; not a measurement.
{"material": "amorphous Si₆₉Mg₃₁ oxynitride with 50% N", "family": "silicate glasses and oxynitrides", "design": {"base": "Si", "second": "Mg", "second_percent": 31, "third": null, "third_percent": 0, "fourth": null, "fourth_percent": 0, "nitrogen": 50}, "nominal_atomic_percent": {"Mg": 13.18, "N": 28.74, "O": 28.74, "Si": 29.34}, "method": "The learned potential PET-MAD-S 1.6 cooled 6 melts of about 100 atoms (starting temperature 3700 to 4300 K) at 82 to 94 K/ps, with its pressure corrected to DFT's, to 45% of their starting temperature, and then to 300 K in a few ps. r²SCAN+rVV10 then relaxed each glass's atoms and volume at 0 K. Springs kept the hot anions from pairing. So fast a quench leaves more disorder than a real glass has, and the composition may really crystallise or unmix. VASP then calculated the cells in r²SCAN+rVV10 at one k-point, without spin. A cell counts as relaxed if no force is over 0.15 eV/Å. A learned potential proposes how the ions follow a strain or a field, and directions in which it slides are pinned. That can leave one cell's modulus a fifth too high. The moduli are Voigt's averages, an upper bound. Neighbours are counted within 1.32 times the cation's usual distance to its three nearest anions, and their means are over the cations. The mean bond length averages each kind of bond's median. The formation energy is from the elements' crystals and molecules, whose runs had their own cutoff and k-meshes, with no correction. The electrons' responses are plain r²SCAN's. The spectrum is of independent electrons on a finer mesh, with the empty bands raised by HSE06's shift. Tauc's line is fitted where α is 30,000 to 200,000 per cm, and no gap is given where it ends well below the cells' lowest transitions. The index is at 633 nm, from ε∞ in a finite field, with that spectrum's dispersion.", "check_against_measurements": {"summary": "Against measurements on dense films and bulk glasses of oxides and oxynitrides, this method's mean error, and its root-mean-square error in a change, were: density 1% low and 5% (45 cases); Young's modulus 18% low and 21% (29 cases); index 1% high and 3% (34 cases); dielectric constant κ 3% low and 37% (76 cases); Tauc gap 13% low and 23% (31 cases, and 1 with no value). Over amorphous materials of all sorts, they were 1% high and 2% for 50 bond lengths, and 1% high and 13% for 53 coordination numbers. No formation energy or thermal conductivity was compared.", "properties": {"density": {"bar": "met", "least_change_taken_as_resolved": "12%"}, "Young's modulus": {"bar": "missed, with an error in a change of 21% (23% among films), against a bar of 11% and 64% for predicting no change", "least_change_taken_as_resolved": "26%"}, "refractive index": {"bar": "missed, with an error in a change of 4.1% among films, against a bar of 3.5% and 19% for predicting no change", "least_change_taken_as_resolved": "7%"}, "dielectric constant κ": {"bar": "missed, with an error in a change of 37% (45% among films), against a bar of 15% and 90% for predicting no change", "least_change_taken_as_resolved": "45%"}, "Tauc gap": {"bar": "missed, with an error in a change of 23%, against a bar of 9% and 39% for predicting no change", "least_change_taken_as_resolved": "26%"}, "mean bond length": {"bar": "missed, with an error in a change of 2.7% among films, against a bar of 2% and 22% for predicting no change", "least_change_taken_as_resolved": "4%"}, "mean coordination number": {"bar": "missed, with an error in a change of 13% (15% among films), against a bar of 10% and 69% for predicting no change", "least_change_taken_as_resolved": "17%"}}}, "density_g_per_cm3": {"mean": 2.84, "standard_error": 0.038, "cells": 6}, "youngs_modulus_gpa": {"mean": 154.168, "standard_error": 4.977, "cells": 6}, "refractive_index": {"mean": 1.802, "standard_error": 0.009, "cells": 4}, "static_dielectric_constant": {"mean": 8.446, "standard_error": 0.404, "cells": 4}, "tauc_gap_ev": {"mean": 5.09, "standard_error": 0.093, "cells": 4}, "mean_coordination": {"mean": 4.247, "standard_error": 0.019, "cells": 6}, "mean_bond_length_angstrom": {"mean": 1.834, "standard_error": 0.003, "cells": 6}, "formation_energy_ev_per_atom": {"mean": -1.995, "standard_error": 0.016, "cells": 6}, "reuss_lower_bound_on_youngs_modulus_gpa": 140.909, "neighbours": {"Mg": {"N": {"number": 2.354, "median_distance_angstrom": 2.135}, "O": {"number": 2.392, "median_distance_angstrom": 2.06}}, "N": {"Mg": {"number": 1.081, "median_distance_angstrom": 2.135}, "Si": {"number": 2.407, "median_distance_angstrom": 1.722}}, "O": {"Mg": {"number": 1.092, "median_distance_angstrom": 2.06}, "Si": {"number": 1.699, "median_distance_angstrom": 1.656}}, "Si": {"N": {"number": 2.352, "median_distance_angstrom": 1.722}, "O": {"number": 1.67, "median_distance_angstrom": 1.656}}}, "spectrum": {"note": "Near and below the gap it includes the defect states that so fast a quench leaves.", "photon_energy_ev": [4.1, 4.6, 5.1, 5.6, 6.1, 6.6, 7.1, 7.6, 8.1], "epsilon_2": [0.003, 0.012, 0.045, 0.134, 0.32, 0.629, 1.037, 1.561, 2.109]}, "notes_on_the_results": {"remarks": ["HSE06's highest filled and lowest empty levels at Γ, which may be a defect's, lie 4.58, 4.40, 4.45, 4.06 eV apart in the cells. It puts the six levels on each side of the gap 0.92 eV further apart, on average, than r²SCAN does.", "Tauc's line is fitted to the cells' mean r²SCAN spectrum of independent electrons, raised by that much, where α is 30,000 to 200,000 cm⁻¹. α first reaches 10,000 cm⁻¹ at 5.25 eV and 100,000 cm⁻¹ at 6.65 eV.", "The cells' own indices are 1.803, 1.787, 1.825, 1.790, and those cells' mean density is 2.871 g/cm³."]}, "run_times": ["melt and quench on the learned potential PET-MAD-S 1.6 (with VASP's single points, to correct its pressure), 6 runs (99 to 103 atoms): 4,529 to 5,302 s each on 4 vCPUs (AMD EPYC).", "r²SCAN+rVV10 relaxation in VASP, 6 runs (99 to 103 atoms): 238 to 382 s each on 16 vCPUs (AMD EPYC, Intel Xeon).", "r²SCAN response to a field in VASP, 4 runs (99 to 103 atoms): 469 to 828 s each on 16 vCPUs (AMD EPYC, Intel Xeon).", "r²SCAN+rVV10 force constants in VASP, 4 runs (99 to 103 atoms): 369 to 522 s each on 16 vCPUs (AMD EPYC, Intel Xeon).", "r²SCAN+rVV10 elastic constants in VASP, 6 runs (99 to 103 atoms): 440 to 801 s each on 16 vCPUs (AMD EPYC, Intel Xeon).", "HSE06 levels in VASP, 4 runs (99 to 103 atoms): 97 to 119 s each on 16 vCPUs (AMD EPYC, Intel Xeon).", "r²SCAN optical spectrum in VASP, 4 runs (99 to 103 atoms): 478 to 696 s each on 16 vCPUs (AMD EPYC)."]}